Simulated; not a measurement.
{"formula": "Ba3Pd2Zn2", "space_group": "Immm", "property": "phonon-limited electrical resistivity", "method": {"name": "Harmonic phonons and their coupling to the electrons by linear response in r²SCAN, without spin–orbit coupling, and then the Boltzmann equation, whose result our own script scales to the converged plasma energy", "program": "dft", "known_error": "In our tests it gave 0.35 to 1.6 times the measured resistivities of 37 compounds, and typically 0.85 times."}, "notes": ["The mesh of phonons stands for a supercell 13 Å wide. The electrons' smearing of 0.4 eV, with which the phonons were calculated, can hide a weak charge-density wave. For the sums over the Fermi surface, the phonons and their coupling were interpolated onto a much denser mesh.", "The resistivity that is given without an axis is the inverse of the conductivity's mean over directions, the mean free path is a mean too, and the plasma energy a root mean square.", "In our tests on 20 superconductors, λ in r²SCAN was typically 1.5 times the value inferred from experiment."], "caution": "Some of these results are doubtful; see the notes after them.", "values": {"resistivity_300K_microohm_cm": 57, "resistivity_by_axis_300K_microohm_cm": {"a": 46, "b": 53, "c": 83}, "resistivity_rise_300K_percent_per_K": 0.34, "resistivity_77K_microohm_cm": 13, "resistivity_of_8nm_wire_along_best_of_three_axes_300K_microohm_cm": 64, "current_weighted_mean_free_path_300K_nm": 4.7, "drude_lifetime_300K_fs": 9.1, "electronic_thermal_conductivity_by_wiedemann_franz_300K_W_per_m_K": 13, "plasma_energy_eV": 3.1, "plasma_energy_by_axis_eV": {"a": 3.4, "b": 3.2, "c": 2.5}, "root_mean_square_fermi_speed_1e6_m_per_s": 0.39, "states_of_both_spins_at_fermi_level_per_eV_per_atom": 0.73, "electron_phonon_coupling_lambda": 0.49, "transport_electron_phonon_coupling": 0.49, "phonon_energy_below_which_half_of_the_transport_coupling_lies_meV": 7.7, "phonon_energy_below_which_half_of_the_resistivity_at_77K_lies_meV": 7.2}, "structure": {"cell": {"a": 4.454, "b": 4.636, "c": 20.388}, "sites": [["Ba", "2a", 0, 0, 0], ["Ba", "4j", 0.5, 0, 0.1835], ["Pd", "4j", 0.5, 0, 0.3681], ["Zn", "4i", 0, 0, 0.4343]], "relaxed_in": "r²SCAN", "starting_structure": "a calculated one from the Alexandria database"}, "ground_state": {"method": "r²SCAN", "program": "dft", "energy_above_hull_meV_per_atom": 43, "magnetic_order": "none"}, "notes_on_the_results": {"notes": ["The density of states is averaged over much less than 0.1 eV, and a mean over that range differs from it.", "In μΩ cm, the resistivity is 1207 times the transport coupling, λ_tr, over the square of the plasma energy in eV, times 0.99 for how fully 300 K excites the phonons, and times 0.93 for the rest: the current favours the states that scatter least, and the bands change within kT of the Fermi level. The rise with temperature and the value at 77 K are by Ziman's formula, which at 77 K lay 10 to 80% above the full Boltzmann equation in our tests.", "The wire is a square one along a, the best of three directions at right angles, whose walls scatter every electron diffusely. Wires in other directions may differ: in our two tests on cubic metals, they gave up to 7% more in NiAl, and about twice as much in ReO₃.", "The mean free path isn't scaled to the converged plasma energy, and its convergence with the mesh for the Fermi surface wasn't checked. With an eighth of the points on the mesh for the Fermi surface, the resistivity comes out within 1%, and the wire's differs by under 1%. The full mesh's density of states is within 3% of the converged one. The phonons' own mesh wasn't refined. The phonons were calculated directly at none of the wavevectors that would double the primitive cell, so an instability there could be missed.", "The Fermi level lies on a narrow peak, where the density of states is 28% above its mean over about 0.2 eV either way. The smeared phonons don't feel that peak, and scattering would wash it out, so λ may be too high. Spin fluctuations are left out, and if they are strong here they would add to the resistivity."]}, "run_times": {"this_property": ["r²SCAN single point, 2 runs (7 atoms): 8 s (48 k-points) and 28 s (432 k-points) on 4 vCPUs (Intel Xeon).", "r²SCAN relaxation (7 atoms, 200 k-points, 2 steps): 10 s on 16 vCPUs (Intel Xeon).", "r²SCAN DFPT electron–phonon coupling with its ground state, Boltzmann resistivity and Eliashberg equations (7 atoms, 72 k-points, 9-point q-mesh, 1,944-point fine k- and q-mesh): 48 min on 60 vCPUs (Intel Xeon).", "Together these used 48 vCPU-hours."]}}